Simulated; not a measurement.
{"formula": "K6Na3GaSb4", "space_group": "P6_3/mmc", "property": "doping limits", "method": {"name": "r²SCAN+rVV10 supercells of the charged native defects, at one k-point, corrected for their size, and set against HSE06's band edges", "program": "VASP 6.6.1, with our DFT code for the band edges and the permittivity, and pydefect 0.10.1 for the correction", "known_error": "Where two crystals' limits differed by 0.75 eV or more, the one with the lower value had reached the higher measured carrier density in 26 of 26 p-type pairs, mostly against three oxides, and 36 of 47 n-type ones, and in wide gaps the limits can be too hopeful by 0.7 eV or more."}, "notes": ["A limit is the Fermi level at which the first of these native defects costs nothing, and says nothing of whether a dopant dissolves or is shallow.", "The remaining notes are on the crystal's structure and ground state.", "Without spin–orbit coupling, a narrow gap in r²SCAN+rVV10 of a compound of Sb, Te, Hg or Tl can be too wide as well as too narrow."], "values": {"host_band_gap_eV": 1.38, "p_type_limit_above_valence_band_eV": -0.16, "n_type_limit_below_conduction_band_eV": -0.06, "growth_for_these_limits": "the best for each doping"}, "structure": {"cell": {"a": 10.103, "c": 10.422}, "sites": [["K", "12k", 0.208, 0.416, 0.5384], ["Na", "6h", 0.1153, 0.2306, 0.25], ["Ga", "2c", "1/3", "2/3", 0.25], ["Sb", "2a", 0, 0, 0], ["Sb", "6h", 0.482, 0.964, 0.25]], "relaxed_in": "r²SCAN+rVV10", "starting_structure": "a calculated one from the Materials Project"}, "ground_state": {"method": "r²SCAN+rVV10", "program": "our DFT code", "energy_above_hull_meV_per_atom": 0, "magnetic_order": "none"}, "notes_on_the_results": {"notes": ["The limits are from vacancies of K, Na, Ga and Sb; interstitial K, Na, Ga and Sb; the antisites Sb on K, Sb on Na, Sb on Ga, K on Sb, Na on Sb, Ga on K, Ga on Na, Na on Ga and Ga on Sb. Net charges are in brackets, with any spin. With its electrons paired, each is taken at its usual charges, or, if it has none, at growing charges of both signs, up to one that is too great for it, and beyond 4 only as far as its ions' full charges lead. Unpaired electrons are tried where one of those states has a level for them. A listed state needn't be the defect's stable one anywhere in the gap, and at a high charge may include carriers that the host traps beside it. The supercell has 56 atoms, and its images lie 10.1 Å apart. There, at one mean-value k-point, away from Γ, VASP relaxed 132 defect structures with PBEsol, and then, with r²SCAN+rVV10, each defect's best at each charge that it held. A relaxation stops, often at its first step in the second functional, once it is predicted to gain under 4 meV more in the first or 8 meV in the second, and that gain is counted. One that runs out of steps may have up to 50 meV left. The size correction (after Kumagai and Oba) uses a static permittivity of 9.8 to 12.2 by axis.", "Aligned by the mean electrostatic potential, HSE06's valence-band top lies 0.16 eV below r²SCAN+rVV10's, and its conduction-band bottom 0.11 eV above r²SCAN+rVV10's, whose gap is 1.11 eV with the supercell's settings. These values leave out spin–orbit coupling, which narrows the ground state's gap by 0.07 eV. The chemical potentials are bounded by the crystal's competing phases, calculated in our DFT code with r²SCAN+rVV10 at 0 K. Any lower form of its own formula is ignored.", "p-type limit: −0.16 eV, counted from the valence-band top into the gap, and so inside the band. Only with the Fermi level there would Sb on Na (3+, spin 1/2) and Ga on Na (2+) cost nothing. By HSE06's edges that is too near the edge to tell whether p-type doping is hindered. This is in the growth that favours p-type doping most, with chemical potentials, counted from the elements at 0 K, of −0.54 eV for K, −0.57 eV for Na, −0.69 eV for Ga and −0.69 eV for Sb, in equilibrium with solid K₂NaSb (structure by analogy) and solid KNa₂Sb from the Materials Project. The limit depends on how stable solid K₂NaSb really is, for which only a predicted structure was used.", "In that growth, with the Fermi level at the valence-band top, the formation energies, in the order in which the donors would pin it, are 0.49 eV for Sb on Na (3+, spin 1/2), 0.33 eV for Ga on Na (2+), 0.47 eV for Sb on Na (2+), 0.48 eV for Sb on Ga (2+), 0.70 eV for Sb on K (2+), 1.10 eV for the Sb vacancy (3+), 0.37 eV for Sb on Ga (+, spin 1/2), 0.97 eV for the Sb vacancy (2+, spin 1/2), 0.60 eV for interstitial K (+), 0.60 eV for interstitial Na (+), 1.92 eV for interstitial Ga (3+), 2.09 eV for interstitial Sb (3+), 2.86 eV for K on Sb (4+), 1.55 eV for interstitial Sb (2+, spin 1/2), 0.79 eV for Sb on Na (+, spin 1/2), 1.60 eV for Na on Sb (2+), 1.61 eV for interstitial Ga (2+, spin 1/2), 2.44 eV for K on Sb (3+, spin 1/2), 1.64 eV for K on Sb (2+), 0.88 eV for Ga on Na (+, spin 1/2), 0.92 eV for Sb on K (+, spin 1/2), 1.01 eV for the Sb vacancy (+), 1.13 eV for interstitial Sb (+), 1.44 eV for interstitial Ga (+), 1.99 eV for Na on Sb (+, spin 1/2) and 2.31 eV for K on Sb (+, spin 1/2). Where a defect costs more at a greater charge, by these energies it never takes that charge with the Fermi level in the gap. Sb on Na (3+, spin 1/2) has 4 Sb at 3.04 to 3.30 Å, 2 Na at 3.43 to 3.50 Å, 6 K at 3.57 to 3.95 Å and 1 Ga at 3.84 Å, where Na had 4 Sb at 3.30 to 3.38 Å, 6 K at 3.42 to 3.85 Å, 2 Na at 3.49 Å and 1 Ga at 3.82 Å.", "n-type limit: −0.06 eV, counted from the conduction-band bottom into the gap, and so inside the band. Only with the Fermi level there would the Na vacancy (−) cost nothing. By HSE06's edges that is too near the edge to tell whether n-type doping is hindered. This is in the growth that favours n-type doping most, with chemical potentials, counted from the elements at 0 K, of −0.37 eV for K, −0.40 eV for Na, −0.18 eV for Ga and −1.19 eV for Sb, in equilibrium with solid K₂NaSb (structure by analogy), solid KNa₂Sb from the Materials Project and solid KGa₃ from the Materials Project. The limit depends on how stable solid K₂NaSb really is, for which only a predicted structure was used.", "In that growth, with the Fermi level at the conduction-band bottom, the formation energies, in the order in which the acceptors would pin it, are 0.06 eV for the Na vacancy (−), 0.24 eV for the K vacancy (−), 0.55 eV for Sb on K (2−), 1.45 eV for the Ga vacancy (3−, spin 1), 0.98 eV for Na on Ga (2−), 1.12 eV for Ga on Sb (2−, spin 1), 1.53 eV for the Ga vacancy (2−, spin 1/2), 2.43 eV for the Sb vacancy (3−), 0.99 eV for Ga on Sb (−, spin 1/2), 3.13 eV for interstitial Sb (3−), 1.05 eV for Sb on K (−, spin 1/2), 1.05 eV for Na on Ga (−, spin 1/2), 2.42 eV for Sb on Na (2−), 2.60 eV for interstitial Sb (2−, spin 1/2), 2.60 eV for Na on Sb (2−, spin 1), 2.87 eV for K on Sb (2−, spin 1), 1.48 eV for the Ga vacancy (−), 1.71 eV for interstitial Sb (−), 1.91 eV for the Sb vacancy (−), 2.17 eV for Sb on Na (−, spin 1/2), 2.47 eV for Na on Sb (−, spin 1/2) and 3.05 eV for K on Sb (−, spin 1/2). Where a defect costs more at a greater charge, by these energies it never takes that charge with the Fermi level in the gap. Around the Na vacancy (−), its 4 nearest Sb (at first 3.30 to 3.38 Å away) move about 0.15 Å outwards, its 6 nearest K (at first 3.42 to 3.85 Å away) move by 0.1 to 0.5 Å inwards, its 2 nearest Na (at first 3.49 Å away) move about 0.2 Å inwards, and its nearest Ga (at first 3.82 Å away) moves about 0.15 Å outwards.", "Sb on K (4+), Sb on K (3+), Sb on Na (4+), Na on Sb (4+), Na on Sb (3+), Ga on K (2+) and Ga on K (+) are left out, since each doesn't hold that charge here, and takes electrons from the valence band or from distant atoms. The Sb vacancy (2−), the Sb vacancy (4−), Sb on K (4−), Sb on K (3−), Sb on Na (4−), Sb on Na (3−), K on Sb (4−), K on Sb (3−), Na on Sb (4−) and Na on Sb (3−) are left out, since each doesn't hold that charge here, and gives electrons to the conduction band or to distant atoms. Whether a defect holds a charge was tested only in PBEsol or r²SCAN, so a state that is left out might be held with the Fermi level between r²SCAN's band edge and HSE06's. Both limits lie beyond r²SCAN's own band edges, so such a state could pin the Fermi level sooner. A hole or an electron in a wide orbital that is made of a band's own states is taken to move with that band's edge from r²SCAN to HSE06. The formation energies above include that change, which is 0.63 eV for interstitial Sb (3+), 0.16 eV for interstitial Sb (2+, spin 1/2), 0.32 eV for K on Sb (4+), 0.42 eV for the Sb vacancy (3−), 0.11 eV for interstitial Sb (2−, spin 1/2), 0.11 eV for K on Sb (−, spin 1/2), 0.21 eV for Na on Sb (2−, spin 1), 0.11 eV for Na on Sb (−, spin 1/2) and 0.11 eV for Ga on Sb (2−, spin 1)."]}, "run_times": {"this_property": ["Our DFT code, r²SCAN single point (28 atoms, 3×3×3 k-mesh): 24 s on 4 vCPUs (AMD EPYC).", "Our DFT code, r²SCAN single point (28 atoms, 4×4×4 k-mesh): 7 s on 16 vCPUs (AMD EPYC).", "Our DFT code, r²SCAN single point with band energies, 3 runs (28 atoms, 3×3×3 k-mesh): from 12 s (bands at 6 k-points) to 18 s (bands at 18 k-points) on 16 vCPUs (AMD EPYC), summing to 45 s.", "Our DFT code, r²SCAN single point with band energies (28 atoms, 3×3×3 k-mesh, bands at 4 k-points): 36 s on 4 vCPUs (AMD EPYC).", "Our DFT code, HSE06 single point with band energies (28 atoms, 2×2×2 k-mesh, bands at 1 k-point): 2.2 min on 32 vCPUs (AMD EPYC).", "Our DFT code, r²SCAN DFPT Γ-point phonons, permittivity and Born charges with their ground state (28 atoms, 3×3×3 k-mesh, 4×4×4 k-mesh for the density and further k-points of its own for the field's response): 5.2 min on 16 vCPUs (AMD EPYC).", "pydefect, finite-size charge corrections, 184 runs: 2 to 4 s each on 4 vCPUs, summing to 6.9 min.", "Its runs, timed or not, include those on the perfect crystal, and any on an element, but not those behind its hull of competing phases."]}}